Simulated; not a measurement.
{"formula": "NaOsF6", "space_group": "Fm-3m", "property": "Bader charges", "method": {"name": "r²SCAN, with Bader's analysis of the density", "program": "our DFT code", "known_error": "In our tests on over 100 crystals, our DFT code's and VASP's mean charges of an element differed by 0.01 e in the median, and by about 0.3 e at most, in perchlorates, where our DFT code's match a calculation with all the electrons."}, "notes": ["A Bader charge is not an oxidation state: in a salt it's usually smaller, and in an alloy it also counts how the atoms share the space.", "Our own script averages the atoms' charges, and gives any maximum of the density on a bond between two like atoms of a non-metal or metalloid to those atoms.", "The values leave out spin–orbit coupling.", "The remaining notes are on the crystal's structure and ground state.", "With spin–orbit coupling a gap in r²SCAN is usually too narrow, so it needn't be nearer the real one than the gap without.", "The magnetic orders were compared without spin–orbit coupling, which is strong on Os, and can change which is lowest.", "r²SCAN can choose the wrong magnetic order, or give one to a crystal that really has none."], "caution": "The crystal's structure or ground state is in some doubt; see the notes after the results.", "structure": {"cell": {"a": 8.307}, "sites": [["Na", "4a", 0, 0, 0], ["Os", "4b", 0.5, 0.5, 0.5], ["F", "24e", 0.273, 0, 0]], "relaxed_in": "r²SCAN", "starting_structure": "a calculated one, made by putting other elements into a structure from the Materials Project or the Crystallography Open Database and relaxing it with the learned potential PET-OMat"}, "values": {"mean_charges_e": {"Na": 0.93, "Os": 2.79, "F": -0.62}, "mean_basin_volumes_Å3": {"Na": 8.2, "Os": 10.5, "F": 16.7}}, "ground_state": {"method": "r²SCAN", "program": "our DFT code", "energy_above_hull_meV_per_atom": 7, "magnetic_order": "antiferromagnetic"}, "notes_on_the_results": {"notes": ["The basins leave out 17% of the cell, where the density is under 0.001 electrons per bohr³.", "The remaining notes are on the crystal's structure and ground state.", "The crystal lies 7 meV per atom above another structure of this formula, one built by analogy with a form of LiOsF₆, in space group R-3.", "Without a U, the gap in r²SCAN of a compound with moments on an open d shell can be several times too narrow."]}, "run_times": {"this_property": ["Our DFT code, r²SCAN single point with Bader charges (16 atoms, 216 k-points, spin-polarised): 24 s on 16 vCPUs (Intel Xeon)."]}}